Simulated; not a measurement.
{"material": "amorphous SiO₂/largely crystalline HfO₂ with an oxide layer of 75% Ga and 25% Eu", "family": "dipole layers between amorphous silica and largely crystalline hafnia", "design": {"dopant": "Eu", "codopant": "Ga", "share": 75}, "added_cations_1e14_per_cm2": {"Eu": 1.81, "Ga": 5.44}, "method": "Learned potentials made this structure. NEP89 quenched the two films, and PET-MAD relaxed them, and then, with every mass set to 25 u, melted the middle of the stack at 5000 K, held it at 3200 K for 4.5 ps, cooled it to 1400 K in 9 ps and then to 100 K, and relaxed it. r²SCAN in VASP at 420 eV (PAW, Γ point, dipole correction) then relaxed it for up to 12 steps, towards 0.12 eV/Å. Atoms tagged 0 stayed where the potentials put them, and those tagged 2 moved as one body. A threshold shift is the vacuum step of a blank, which is the same stack with a layer of HfO₂, less this stack's. The learned potential is poor for open 4f shells, so it melted Y in place of Eu, and only the DFT relaxation tells the two apart. There Eu is trivalent, with its 4f electrons held in the core, so their levels are left out of the gap. Our DFT code has no PAW file of Eu, Gd or Yb with 4f in the core, so VASP calculated these cells. The undoped ones are our DFT code's.", "check_against_measurements": "This method missed its check: for six elements, differences between mean shifts were 0.32 V off, where 0.25 was allowed and predicting no change gives 0.44. That supports a large change's direction, and not its size. The other quantities are unchecked. No measured shift was compared for Eu. No measured shift was compared for Ga.", "limits": "There is no silicon channel, gate metal or fixed charge, and the layer was put at the interface by hand. The potentials have no explicit long-range electrostatics. PET-MAD's energies favour large dipoles more than r²SCAN's do, so it probably exaggerates differences between layers. The slab's free faces can set its gap. The melt's height is fixed by an assumed volume for each oxide, which the added thickness mostly repeats.", "note": "This is one small glass. Its step scatters from glass to glass by 0.6 to 1.2 V, depending on the layer, so only the mean of many is a prediction. A state's shares are of its weight inside VASP's PAW spheres, and another division would give other shares.", "zero_of_the_shifts": "The blank only adds HfO₂ to HfO₂, which should shift nothing, yet its vacuum step lies 0.26 ± 0.05 V from that of the stack with no layer, for an unknown cause. So the zero of these shifts is unsure by about that much, and those from the blank were mostly more negative than the measured ones. This layer's mean shift is negative from the blank and positive from the stack with no layer, so the calculation doesn't show which way it moves a threshold.", "threshold_shift_of_all_cells_V": {"mean": -0.096, "standard_error": 0.076, "cells": 128, "mean_from_the_stack_with_no_layer": 0.169}, "r2SCAN": {"vacuum_step_hafnia_less_silica_eV": -0.883, "slab_gap_eV": 3.83, "highest_filled_state_shares": {"O": 0.93, "Si": 0.0, "Hf": 0.06, "Ga": 0.0, "Eu": 0.01}, "lowest_empty_state_shares": {"O": 0.44, "Si": 0.05, "Hf": 0.04, "Ga": 0.42, "Eu": 0.04}, "threshold_shift_V": -0.701, "largest_force_left_eV_per_angstrom": 0.07, "dopants": {"Eu": {"effective_coordination_number": 6.55, "oxygen_bond_angstrom": 2.39, "share_of_its_oxygens_on_Si": 0.13, "share_of_its_oxygens_on_Hf": 0.87}, "Ga": {"effective_coordination_number": 3.83, "oxygen_bond_angstrom": 1.853, "share_of_its_oxygens_on_Si": 0.52, "share_of_its_oxygens_on_Hf": 0.43}}, "Si_O_Si_bridges": 42, "oxygens_on_one_Si": 12, "O_O_bonds": 0}, "structure_from_the_learned_potentials": {"cell_angstrom": [10.5, 10.5, 29.0], "elements": "O O Si O O O O Si O O O Si O O O Si O Si Si O O O O O O O Si O Si Si O O O Si O O Si O Si O Si O O O O Si O O Si O Si O O O O Si O O Si O O Si Si O O Si Si O Si Si O O O Hf O Hf O Hf Hf Hf Hf Hf O O O O O Hf O O O O O O O Hf O Hf O Hf O Hf O O Hf O Hf O Hf O O O Hf O O O O Hf O O O O O Hf O Hf Hf O O O Hf O Hf O O O O Hf O Hf O O O O Ga O O O O O O O Ga Eu O O Ga Ga Ga O O Eu Ga O", "tags": "01110110011110011111010011011001010100000110011000001100011110110000110111122212122222121112121122212221112212111122212212121121121111112222212111111111111111111111", "positions_angstrom": [[8.967, 6.445, 8.433], [4.654, 2.065, 16.667], [1.473, 3.506, 12.295], [5.104, 6.494, 10.163], [9.405, 0.626, 8.319], [8.695, 6.271, 12.752], [9.434, 5.12, 10.636], [9.169, 3.607, 6.564], [5.308, 5.463, 5.605], [5.193, 3.152, 14.351], [6.44, 0.65, 14.958], [7.538, 7.426, 12.228], [3.501, 8.25, 12.454], [7.286, 8.563, 8.196], [1.901, 3.538, 7.846], [1.613, 0.625, 13.067], [7.202, 0.241, 9.714], [2.041, 4.336, 9.254], [8.722, 0.854, 9.791], [2.93, 9.493, 10.05], [4.008, 9.13, 7.686], [3.626, 4.684, 9.337], [6.119, 5.39, 8.038], [0.86, 5.498, 9.106], [5.222, 9.956, 11.323], [8.456, 2.413, 10.299], [3.455, 10.267, 8.681], [6.742, 4.476, 10.596], [3.65, 9.57, 11.551], [6.698, 5.622, 6.486], [3.082, 10.198, 5.524], [0.892, 2.021, 12.661], [2.336, 0.606, 7.857], [5.783, 2.102, 15.505], [7.866, 4.524, 6.139], [0.667, 9.776, 12.784], [9.377, 0.523, 6.692], [7.292, 7.122, 6.13], [1.704, 3.716, 6.243], [3.676, 7.601, 5.39], [1.979, 0.696, 6.262], [2.966, 0.403, 12.216], [6.286, 6.383, 12.48], [3.804, 6.419, 7.57], [4.608, 0.813, 9.204], [4.176, 4.227, 13.613], [6.042, 2.003, 11.212], [8.884, 2.026, 6.24], [8.414, 7.812, 9.107], [9.402, 3.874, 8.149], [4.685, 5.792, 8.761], [0.396, 0.261, 6.114], [1.762, 3.571, 10.682], [2.708, 3.59, 13.345], [2.661, 4.949, 5.68], [9.754, 5.168, 9.054], [0.123, 4.007, 5.882], [2.037, 4.418, 17.932], [7.291, 3.065, 11.227], [4.651, 4.491, 12.074], [7.767, 7.633, 10.65], [7.172, 8.71, 6.563], [10.1, 5.911, 11.894], [7.758, 3.438, 12.757], [8.358, 9.813, 6.194], [4.127, 9.036, 6.069], [3.829, 6.07, 5.987], [2.122, 2.226, 5.686], [5.646, 5.447, 11.282], [5.777, 0.645, 10.352], [5.762, 9.239, 5.897], [9.781, 8.609, 9.388], [0.265, 7.367, 11.751], [7.389, 3.364, 18.151], [3.918, 1.736, 19.484], [3.81, 9.429, 22.075], [0.308, 5.547, 23.555], [2.057, 1.592, 23.179], [0.858, 8.634, 14.558], [7.305, 4.185, 22.085], [5.534, 5.858, 19.402], [2.058, 6.844, 23.183], [9.048, 5.595, 21.604], [7.31, 7.992, 23.61], [9.046, 0.344, 21.592], [0.308, 7.99, 23.606], [3.728, 9.739, 19.958], [0.307, 4.181, 22.081], [7.274, 9.705, 19.959], [0.077, 9.669, 16.072], [7.64, 5.613, 15.351], [5.56, 8.314, 21.794], [7.368, 4.462, 19.919], [2.057, 5.594, 21.6], [0.228, 7.023, 19.686], [0.311, 8.487, 18.19], [7.305, 2.74, 23.608], [7.307, 9.43, 22.076], [9.054, 3.068, 21.792], [9.083, 5.84, 19.47], [9.057, 8.314, 21.791], [0.306, 9.43, 22.077], [7.302, 0.298, 23.55], [0.286, 4.437, 19.894], [7.227, 8.438, 18.2], [0.348, 9.698, 19.87], [9.053, 1.594, 23.178], [5.556, 3.068, 21.794], [2.129, 0.542, 19.462], [5.559, 5.596, 21.602], [0.064, 1.971, 16.221], [5.787, 7.088, 17.73], [0.306, 3.121, 18.154], [6.981, 1.732, 19.353], [3.809, 0.295, 23.548], [2.059, 3.065, 21.789], [0.308, 2.738, 23.601], [8.968, 0.659, 19.562], [5.555, 0.345, 21.59], [3.808, 7.989, 23.606], [5.618, 9.721, 17.89], [2.058, 8.315, 21.791], [9.071, 7.264, 17.685], [5.559, 6.844, 23.188], [4.974, 8.437, 15.153], [3.737, 3.227, 18.149], [5.555, 1.59, 23.178], [7.704, 8.763, 16.01], [7.362, 6.991, 19.672], [0.299, 0.297, 23.548], [5.458, 0.366, 19.512], [5.533, 4.294, 18.01], [2.044, 5.889, 19.397], [8.932, 9.892, 18.042], [3.775, 4.438, 19.91], [0.344, 1.708, 19.629], [7.304, 5.548, 23.566], [9.056, 6.845, 23.187], [3.804, 2.737, 23.608], [3.808, 4.181, 22.082], [2.055, 0.342, 21.596], [3.814, 6.916, 19.354], [3.807, 5.547, 23.557], [1.819, 7.255, 17.814], [3.886, 7.436, 14.077], [9.612, 0.227, 10.968], [2.004, 9.891, 17.736], [10.107, 7.221, 14.831], [7.188, 2.634, 16.195], [4.13, 5.643, 14.357], [1.974, 0.35, 14.635], [8.969, 2.006, 18.049], [1.413, 0.708, 16.365], [3.851, 8.203, 17.342], [9.113, 4.491, 17.914], [7.436, 8.679, 13.192], [10.351, 9.078, 11.07], [6.474, 9.285, 14.702], [8.622, 7.082, 15.821], [2.082, 1.911, 17.77], [0.483, 4.777, 12.653], [8.743, 0.722, 16.223], [7.712, 4.894, 13.765], [2.498, 7.885, 15.23]]}, "structure_after_r2SCAN": {"cell_angstrom": [10.5, 10.5, 29.0], "elements": "O O Si O O O O Si O O O Si O O O Si O Si Si O O O O O O O Si O Si Si O O O Si O O Si O Si O Si O O O O Si O O Si O Si O O O O Si O O Si O O Si Si O O Si Si O Si Si O O O Hf O Hf O Hf Hf Hf Hf Hf O O O O O Hf O O O O O O O Hf O Hf O Hf O Hf O O Hf O Hf O Hf O O O Hf O O O O Hf O O O O O Hf O Hf Hf O O O Hf O Hf O O O O Hf O Hf O O O O Ga O O O O O O O Ga Eu O O Ga Ga Ga O O Eu Ga O", "tags": "01110110011110011111010011011001010100000110011000001100011110110000110111122212122222121112121122212221112212111122212212121121121111112222212111111111111111111111", "positions_angstrom": [[8.967, 6.445, 8.433], [4.398, 2.2, 16.42], [1.349, 3.465, 12.241], [5.085, 6.542, 10.131], [9.405, 0.626, 8.319], [8.554, 6.2, 12.718], [9.381, 5.096, 10.617], [9.169, 3.607, 6.564], [5.308, 5.463, 5.605], [5.084, 3.25, 14.114], [6.192, 0.744, 14.732], [7.45, 7.394, 12.19], [3.412, 8.185, 12.303], [7.286, 8.563, 8.196], [1.901, 3.538, 7.846], [1.598, 0.61, 12.948], [7.162, 0.245, 9.659], [2.037, 4.339, 9.248], [8.676, 0.857, 9.773], [2.888, 9.496, 10.01], [4.008, 9.13, 7.686], [3.626, 4.681, 9.325], [6.119, 5.39, 8.038], [0.86, 5.498, 9.106], [5.206, 9.894, 11.285], [8.391, 2.414, 10.282], [3.455, 10.267, 8.681], [6.622, 4.442, 10.649], [3.621, 9.543, 11.491], [6.698, 5.622, 6.486], [3.082, 10.198, 5.524], [0.798, 1.954, 12.514], [2.336, 0.606, 7.857], [5.55, 2.185, 15.288], [7.866, 4.524, 6.139], [0.707, 9.737, 12.618], [9.377, 0.523, 6.692], [7.292, 7.122, 6.13], [1.704, 3.716, 6.243], [3.676, 7.601, 5.39], [1.979, 0.696, 6.262], [2.993, 0.402, 12.166], [6.178, 6.371, 12.467], [3.804, 6.419, 7.57], [4.608, 0.813, 9.204], [3.978, 4.286, 13.502], [6.006, 1.951, 11.242], [8.884, 2.026, 6.24], [8.414, 7.812, 9.107], [9.402, 3.874, 8.149], [4.685, 5.792, 8.761], [0.396, 0.261, 6.114], [1.713, 3.567, 10.652], [2.562, 3.536, 13.309], [2.661, 4.949, 5.68], [9.754, 5.168, 9.054], [0.123, 4.007, 5.882], [1.754, 4.592, 17.652], [7.23, 3.036, 11.237], [4.384, 4.619, 11.963], [7.751, 7.606, 10.625], [7.172, 8.71, 6.563], [9.986, 5.873, 11.913], [7.719, 3.391, 12.764], [8.358, 9.813, 6.194], [4.127, 9.036, 6.069], [3.829, 6.07, 5.987], [2.122, 2.226, 5.686], [5.529, 5.465, 11.263], [5.758, 0.614, 10.35], [5.762, 9.239, 5.897], [9.797, 8.595, 9.346], [0.135, 7.342, 11.805], [7.127, 3.55, 17.863], [3.64, 1.912, 19.197], [3.507, 9.609, 21.77], [0.006, 5.728, 23.25], [1.754, 1.773, 22.873], [0.625, 8.63, 14.403], [7.003, 4.365, 21.78], [5.257, 6.014, 19.122], [1.756, 7.025, 22.878], [8.746, 5.776, 21.298], [7.008, 8.173, 23.304], [8.743, 0.525, 21.286], [0.005, 8.171, 23.3], [3.447, 9.916, 19.638], [0.005, 4.362, 21.775], [6.983, 9.898, 19.68], [-0.178, 9.766, 15.802], [7.353, 5.698, 15.275], [5.258, 8.495, 21.489], [7.082, 4.634, 19.622], [1.754, 5.774, 21.294], [-0.072, 7.2, 19.464], [0.003, 8.663, 17.989], [7.003, 2.92, 23.302], [7.005, 9.611, 21.77], [8.752, 3.249, 21.486], [8.795, 6.015, 19.206], [8.754, 8.495, 21.486], [0.004, 9.61, 21.771], [7.0, 0.478, 23.244], [-0.002, 4.611, 19.602], [6.946, 8.612, 17.976], [0.05, 9.892, 19.623], [8.751, 1.774, 22.872], [5.253, 3.248, 21.488], [1.852, 0.743, 19.201], [5.256, 5.777, 21.296], [-0.175, 2.127, 15.933], [5.522, 7.259, 17.503], [0.028, 3.298, 17.865], [6.699, 1.91, 19.034], [3.507, 0.475, 23.243], [1.757, 3.246, 21.483], [0.005, 2.918, 23.295], [8.685, 0.854, 19.277], [5.252, 0.526, 21.284], [3.506, 8.17, 23.3], [5.386, 9.92, 17.618], [1.755, 8.496, 21.486], [8.79, 7.432, 17.507], [5.257, 7.024, 22.882], [4.732, 8.552, 14.961], [3.455, 3.411, 17.877], [5.253, 1.771, 22.873], [7.449, 8.867, 15.835], [7.073, 7.162, 19.435], [-0.003, 0.478, 23.243], [5.182, 0.564, 19.226], [5.258, 4.448, 17.74], [1.734, 6.054, 19.119], [8.674, 10.059, 17.797], [3.478, 4.593, 19.619], [0.07, 1.888, 19.327], [7.002, 5.728, 23.26], [8.754, 7.026, 22.882], [3.502, 2.918, 23.302], [3.505, 4.362, 21.777], [1.752, 0.523, 21.29], [3.52, 7.049, 19.089], [3.505, 5.728, 23.252], [1.489, 7.429, 17.59], [3.68, 7.448, 13.971], [9.493, 0.179, 10.969], [1.665, 10.074, 17.524], [9.879, 7.235, 14.724], [6.948, 2.763, 15.938], [3.896, 5.665, 14.301], [1.884, 0.389, 14.521], [8.707, 2.202, 17.777], [1.159, 0.856, 16.141], [3.557, 8.413, 17.166], [8.841, 4.674, 17.636], [7.329, 8.682, 13.102], [10.331, 9.058, 11.018], [6.24, 9.371, 14.504], [8.356, 7.18, 15.672], [1.817, 2.099, 17.508], [0.362, 4.718, 12.644], [8.479, 0.863, 15.918], [7.522, 4.854, 13.758], [2.257, 7.907, 15.069]]}, "run_times": ["melt and quench of 2 cells with the learned potential PET-MAD, 64 runs (164 atoms): 3,142 to 5,667 s each on 4 vCPUs (AMD EPYC).", "r²SCAN relaxation in VASP, 128 runs (164 atoms): 1,102 to 7,473 s each on 16 vCPUs (AMD EPYC, Intel Xeon).", "HSE06 single point in VASP, 4 runs (164 atoms): 1,458 to 1,995 s each on 16 vCPUs (AMD EPYC, Intel Xeon)."]}